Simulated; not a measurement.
{"formula": "C10H8CdN6Se2", "space_group": "P2_1/c", "property": "relaxed structure and formation energy", "method": {"name": "r²SCAN+rVV10", "program": "dft", "known_error": "On molecular and organic crystals with hydrogen in our tests, none with a Hubbard U, it put 14 formation energies 0.1 eV per atom below their measured enthalpies, and made volumes 5% too small, on average. Its competing phases and elements may have used any of our builds. Put on one zero, their energies agreed within 0.13 meV per atom in nine of ten, but about one magnetic run in fifty ended in another state."}, "notes": ["The hull is built from a list of measured and predicted phases of these elements, in the same method. Most of those were relaxed by a learned potential and then loosely by DFT, which in a few left the potential's cell as it was.", "The formation energy leaves out zero-point energy, which matters with so much hydrogen.", "An organic compound can lie far above the hull and still keep, since its bonds change only over high barriers.", "The groups are judged by their atoms' distances, and leave out bonds to metals.", "A label such as C1 counts that element's sites, in the structure's order.", "Our list of phases has no other structure of this formula, so none was compared.", "The gap in r²SCAN+rVV10 is typically 20 to 30% too narrow, by our tests."], "values": {"formation_energy_eV_per_atom": 0.058, "energy_above_hull_meV_per_atom": 276, "cohesive_energy_eV_per_atom": 4.8, "band_gap_eV": 2.77, "gap_is_direct": false, "least_direct_gap_eV": 2.81, "density_g_per_cm3": 2.4, "volume_Å3_per_atom": 12.39, "magnetic_order": "none", "covalent_groups_of_non_metals_per_formula_unit": {"CNSe": 2, "C4H4N2": 2}, "dimensions_of_bonding": 1, "is_polar": false, "nearest_neighbours_Å": {"C–H": 1.08, "C–N": 1.17, "C–Se": 1.79, "Cd–N": 2.3}, "neighbours": {"Cd": "4 N (2 at 2.30 and 2 at 2.35 Å) and 2 Se at 2.89 Å [CdN₄Se₂ octahedron, angles 86 to 94°]", "C1": "1 N at 1.17 Å and 1 Se at 1.79 Å (N–C–Se 179°)", "C2": "1 H at 1.08 Å and 2 N at 1.33 Å (N–C–N 126°)", "C3 and C4": "1 H at 1.08 Å, 1 N at 1.34 Å and 1 C at 1.38 to 1.39 Å (N–C–C 121 to 122°)", "C5": "1 H at 1.08 Å and 2 C at 1.38 and 1.39 Å (C–C–C 117°)", "N1": "1 C at 1.17 Å and 1 Cd at 2.30 Å (C–N–Cd 150°)", "N2": "2 C at 1.33 and 1.34 Å (117° apart) and 1 Cd at 2.35 Å", "N3": "2 C at 1.33 and 1.34 Å (116° apart)", "H1, H2, H3 and H4": "1 C at 1.08 Å", "Se": "1 C at 1.79 Å and 1 Cd at 2.89 Å (C–Se–Cd 94°)"}, "shortest_distances_of_other_pairs_Å": {"Cd–C": 3.23}, "lowest_mixture_of_other_formulas": [{"formula": "C3H6N6", "space_group": "P2_1/c", "share_of_atoms": 0.481, "formation_energy_eV_per_atom": -0.23}, {"formula": "C", "share_of_atoms": 0.274}, {"formula": "(NH4)2Se5", "space_group": "P2_1/c", "share_of_atoms": 0.111, "formation_energy_eV_per_atom": -0.278, "structure_is_by_analogy": true}, {"formula": "CdSe", "space_group": "P6_3mc", "share_of_atoms": 0.074, "formation_energy_eV_per_atom": -0.726, "structure_is_from": "the Materials Project"}, {"formula": "NH3", "space_group": "P2_13", "share_of_atoms": 0.059, "formation_energy_eV_per_atom": -0.365, "structure_is_from": "the Materials Project"}], "energy_above_that_mixture_meV_per_atom": 276}, "structure": {"cell": {"a": 8.276, "b": 5.965, "c": 13.565, "beta": 92.72}, "sites": [["Cd", "2a", 0, 0, 0], ["C", "4e", 0.0964, 0.0122, 0.6134], ["C", "4e", 0.3016, 0.718, 0.9142], ["C", "4e", 0.3472, 0.0948, 0.9098], ["C", "4e", 0.4678, 0.1642, 0.1524], ["C", "4e", 0.4915, 0.0574, 0.8655], ["N", "4e", 0.1118, 0.1818, 0.5714], ["N", "4e", 0.2514, 0.5751, 0.4341], ["N", "4e", 0.4383, 0.6644, 0.8726], ["H", "4e", 0.2218, 0.583, 0.9344], ["H", "4e", 0.3063, 0.2619, 0.9271], ["H", "4e", 0.3563, 0.2056, 0.1872], ["H", "4e", 0.4306, 0.6947, 0.6536], ["Se", "4e", 0.0714, 0.7544, 0.6779]], "relaxed_in": "r²SCAN+rVV10", "before_relaxation": {"source": "a measured one from the Crystallography Open Database", "space_group": "P2_1/c", "cell": {"a": 8.566, "b": 6.022, "c": 13.829, "beta": 92.07}, "sites": [["Cd", "2a", 0, 0, 0], ["C", "4e", 0.0943, 0.0137, 0.6117], ["C", "4e", 0.2985, 0.7286, 0.9167], ["C", "4e", 0.3381, 0.0977, 0.9061], ["C", "4e", 0.4762, 0.1555, 0.1449], ["C", "4e", 0.4804, 0.061, 0.8672], ["N", "4e", 0.1016, 0.1832, 0.5749], ["N", "4e", 0.2449, 0.5693, 0.4317], ["N", "4e", 0.4345, 0.6749, 0.8794], ["H", "4e", 0.2345, 0.6114, 0.934], ["H", "4e", 0.305, 0.2431, 0.9151], ["H", "4e", 0.38, 0.1851, 0.1713], ["H", "4e", 0.4553, 0.6778, 0.6502], ["Se", "4e", 0.0801, 0.7469, 0.6707]]}}, "measured": ["Measured at an unlisted temperature: a = 8.566 Å, b = 6.022 Å, c = 13.829 Å and β = 92.07° (Jess et al., Dalton transactions, 2012; COD 7017728). The relaxed volume is 6.2% smaller. In the measured cell, the relaxed fractional coordinates put every atom but H within 0.14 Å of its measured place, and every H within 0.33 Å. A measured place of H is often rough, above all where it was found with X-rays, which hardly see H and put it too near the atom that it is bonded to. One C atom's nearest N in the measured crystal lies at 1.14 Å, and in the relaxed one those two lie 1.17 Å apart. Either the calculation or the measurement may be at fault, since published coordinates are often much less sure than the cell."], "notes_on_the_results": {"notes": ["DFT reaches this structure both by itself and after a learned potential has taken the relaxation's first steps. No distortion of lower symmetry was looked for, except any that an order of spins or orbitals brings, so the crystal may be unstable against one.", "Its volume ends 6% smaller than in the measured structure from which it began. The calculation leaves out thermal and zero-point expansion.", "The strongest bonds, judged by their lengths, form chains, and the shortest contact between those is N–H at 2.59 Å. Between atoms other than H it is C–N at 3.23 Å.", "The formation energy is relative to hcp Cd, graphite, N₂ molecules, H₂ molecules and trigonal Se.", "No moments survive from a start with parallel spins.", "The band gap is indirect, from Γ to the zone-boundary point k = (0.5, 0, 0). The least direct gap lies at Γ. Here k is in the reciprocal axes of the conventional cell."]}, "run_times": {"relaxation_and_ground_state": ["The learned potential PET-MAD, first guess at the structure, which DFT may not use (54 atoms): 33 s on 4 vCPUs (AMD EPYC).", "r²SCAN+rVV10 single point, 2 runs (54 atoms, 18 k-points, spin-polarised): 18 to 20 s each on 16 vCPUs (AMD EPYC).", "r²SCAN+rVV10 relaxation, 5 runs (54 atoms): from 13 s (18 k-points, 2 steps) to 44 s (18 k-points, 13 steps) on 16 vCPUs (AMD EPYC), summing to 2.1 min.", "r²SCAN+rVV10 single point with band energies, 2 runs (54 atoms, 18 k-points): 14 s (bands at 22 k-points) and 19 s (bands at 42 k-points) on 16 vCPUs (AMD EPYC).", "Together these used 54 vCPU-minutes."]}}